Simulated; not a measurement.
{"formula": "HfTiSnC", "space_group": "P6_3mc", "property": "orbital make-up of the electronic states", "method": {"name": "r²SCAN, with Löwdin's projections of the states", "program": "our DFT code", "known_error": "In our tests on 61 crystals, our DFT code and VASP agreed within 0.05 eV on a centre and 1 point on a share nine times in ten, but another choice of orbitals often changes a share by 10 to 60% of itself, and typically moves a centre by 0.1 eV, or by 0.3 for an early metal's d and 0.7 for a metal's p."}, "notes": ["Our DFT code projects the states on free atoms' orbitals, made orthogonal by Löwdin's method, and our own script averages over energy, so counts and shares are approximate.", "A shell's centre is the mean energy of the middle 80% of its filled states, over all its element's atoms, and its marks are the means around their 10% and 90% points. Its count includes its share of the bonds, so a formally empty shell has one too.", "Energies are from the Fermi level, and states are counted down to −17 eV. A shell may have gaps between its marks, so its centre is a mean and needn't be a level. Weight in a distant band can pull a mark far out, and the centre too.", "Densities of states are of both spins, and are converged to about 5%, except beside narrow peaks and in dips. Those at the Fermi level are averaged over about 0.1 eV, so beside a steep edge they take in its tail.", "The rest of the states lies in shells that aren't named, such as most elements' outer s, or in no orbital, as between the atoms. Most metals' empty p shells aren't projected on, so their neighbours' counts and shares take in part of that weight.", "These states are calculated without spin–orbit coupling, which would split Hf 5d and Sn 5p."], "structure": {"cell": {"a": 3.254, "c": 14.081}, "sites": [["Hf", "2b", "1/3", "2/3", 0], ["Ti", "2b", "1/3", "2/3", 0.3343], ["Sn", "2b", "1/3", "2/3", 0.6726], ["C", "2a", 0, 0, 0.4114]], "relaxed_in": "r²SCAN", "starting_structure": "a calculated one from the Open Quantum Materials Database"}, "values": {"filled_shells": {"Hf 5d": {"electrons_per_atom": 3.0, "centre_eV": null, "lower_mark_eV": null, "upper_mark_eV": -0.8}, "Ti 3d": {"electrons_per_atom": 2.8, "centre_eV": -2.57, "lower_mark_eV": -6.5, "upper_mark_eV": -0.5}, "Sn 5s": {"electrons_per_atom": 1.4, "centre_eV": -7.83, "lower_mark_eV": -10.5, "upper_mark_eV": -3.5}, "Sn 5p": {"electrons_per_atom": 2.8, "centre_eV": -3.48, "lower_mark_eV": null, "upper_mark_eV": -1.5}, "C 2p": {"electrons_per_atom": 3.3, "centre_eV": -3.84, "lower_mark_eV": -5.3, "upper_mark_eV": -2.8}}, "states_at_the_fermi_level_per_eV_per_atom": 0.4, "mean_states_per_eV_per_atom_in_ranges_from_the_fermi_level": {"−1.5 to 0 eV": 0.31, "−0.3 to 0 eV": 0.33, "0 to 0.3 eV": 0.46, "0 to 1.5 eV": 0.64}, "shares_at_the_fermi_level_percent": {"Ti 3d": 48, "Hf 5d": 29, "Sn 5p": 13, "C 2p": 3, "Sn 5s": 1, "the rest": 5}, "states_at_the_fermi_level_per_eV_per_atom_of_its_element": {"Hf 5d": 0.47, "Ti 3d": 0.78, "Sn 5s": 0.022, "Sn 5p": 0.21, "C 2p": 0.056}}, "ground_state": {"method": "r²SCAN", "program": "our DFT code", "energy_above_hull_meV_per_atom": 19, "magnetic_order": "none"}, "notes_on_the_results": {"notes": ["Part of Hf 5d lies far down, among the s bands, which pull its lower mark down to −8.9 eV, and can pull its centre too, which comes out at −3.34 eV, so neither is given as a value.", "Part of Sn 5p lies far down, among the s bands, which pull its lower mark down to −7.9 eV, so that isn't given as a value.", "Within 1.5 eV of the Fermi level the density of states, per eV and atom and averaged over about 0.1 eV, is highest (0.91) at +1.25 eV. Within 1.5 eV of the Fermi level it is lowest (0.26) at −0.90 eV."]}, "run_times": {"this_property": ["Our DFT code, r²SCAN single point with density of states (8 atoms, 507 k-points, 2,645-point k-mesh for the density of states): 80 s on 4 vCPUs (AMD EPYC)."]}}